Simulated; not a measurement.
{"formula": "K2TiSi6O15", "space_group": "P-1", "property": "relaxed structure and formation energy", "method": {"name": "r²SCAN", "program": "dft", "known_error": "On oxides and halides in our tests, it missed measured formation enthalpies by 0.07 eV per atom and volumes by 1% on average. Its competing phases and elements may have used any of our builds. Put on one zero, their energies agreed within 0.13 meV per atom in nine of ten, but about one magnetic run in fifty ended in another state."}, "notes": ["A learned potential took the relaxation's first steps, and DFT finished it. No distortion of lower symmetry was looked for, except any that an order of spins or orbitals brings, so the crystal may be unstable against one.", "The hull is built from a list of measured and predicted phases of these elements, in the same method. Most of those were relaxed by a learned potential and then loosely by DFT, which in a few left the potential's cell as it was.", "In our tests the cohesive energies of 22 transition metals missed by 0.4 eV per atom on average, and a compound carries its elements' errors in proportion.", "A label such as Si1 counts that element's sites, in the structure's order.", "The formation energy is relative to bcc K, ω-Ti (lower in r²SCAN than its usual form), diamond Si and O₂ molecules.", "In a wide-gap oxide of Ti, V, Nb, Ta, Mo or W, the gap in r²SCAN is typically 0 to 15% below the measured edge of absorption, by our tests."], "values": {"formation_energy_eV_per_atom": -2.991, "energy_above_hull_meV_per_atom": 0, "cohesive_energy_eV_per_atom": 6.2, "band_gap_eV": 3.89, "gap_is_direct": false, "least_direct_gap_eV": 3.93, "density_g_per_cm3": 2.78, "volume_Å3_per_atom": 13.29, "magnetic_order": "none", "dimensions_of_bonding": 3, "is_polar": false, "nearest_neighbours_Å": {"Si–O": 1.58, "Ti–O": 1.94, "K–O": 2.81}, "neighbours": {"K": "9 O at 2.81 to 3.36 Å [2 more O at 3.49 to 3.56 Å]", "Ti": "6 O (2 at 1.94, 2 at 1.95 and 2 at 1.98 Å) [TiO₆ octahedron, angles 87 to 93°]", "Si1, Si2 and Si3": "4 O at 1.58 to 1.64 Å [SiO₄ tetrahedron, angles 103 to 116°]", "O1": "2 Si at 1.62 Å (180° apart)", "O2, O7 and O8": "2 Si at 1.63 to 1.64 Å (128 to 143° apart) and 1 K at 2.95 to 3.00 Å", "O3": "1 Si at 1.58 Å, 1 Ti at 1.94 Å (Si–O–Ti 150°) and 1 K at 2.82 Å", "O4": "1 Si at 1.59 Å, 1 Ti at 1.95 Å (Si–O–Ti 136°) and 1 K at 3.36 Å", "O5": "2 Si at 1.63 Å (145° apart) and 2 K at 2.99 and 3.11 Å", "O6": "1 Si at 1.60 Å, 1 Ti at 1.98 Å (Si–O–Ti 133°) and 2 K at 2.81 and 2.90 Å"}, "shortest_distances_of_other_pairs_Å": {"Si–Si": 2.94, "Ti–Si": 3.28, "K–Si": 3.46, "K–Ti": 3.73, "K–K": 3.98}, "lowest_mixture_of_other_formulas": [{"formula": "K2TiSi3O9", "space_group": "P6_3/m", "share_of_atoms": 0.625, "formation_energy_eV_per_atom": -2.968, "structure_is_from": "the Materials Project"}, {"formula": "SiO2", "space_group": "P3_221", "share_of_atoms": 0.375, "formation_energy_eV_per_atom": -3.021, "structure_is_from": "the Materials Project"}], "energy_above_that_mixture_meV_per_atom": -3}, "measured": ["Measured at an unlisted temperature: a = 6.909 Å, b = 7.250 Å, c = 7.474 Å, α = 99.28°, β = 105.59° and γ = 112.81° (Tschermaks Mineralogische und Petrographische Mitteilungen 31, 69, 1983; COD 9009616). The relaxed volume is 0.6% larger. In the measured cell, the relaxed fractional coordinates put every atom within 0.03 Å of its measured place.", "Measured: density 2.76 g/cm³ (davanite, measured specific gravity).", "Measured: density 2.754 g/cm³ (davanite, calculated from X-ray cell).", "Measured: volume 13.22 Å³/atom (diffraction)."], "structure": {"cell": {"a": 6.917, "b": 7.28, "c": 7.494, "alpha": 99.28, "beta": 105.72, "gamma": 112.92}, "sites": [["K", "2i", 0.288, 0.7152, 0.8166], ["Ti", "1a", 0, 0, 0], ["Si", "2i", 0.1482, 0.8334, 0.3711], ["Si", "2i", 0.3049, 0.1899, 0.7444], ["Si", "2i", 0.3128, 0.495, 0.3124], ["O", "1h", 0.5, 0.5, 0.5], ["O", "2i", 0.116, 0.2613, 0.6453], ["O", "2i", 0.1152, 0.2685, 0.1906], ["O", "2i", 0.1724, 0.9116, 0.1888], ["O", "2i", 0.2053, 0.6394, 0.3917], ["O", "2i", 0.2644, 0.105, 0.9211], ["O", "2i", 0.3036, 0.0124, 0.5803], ["O", "2i", 0.448, 0.6067, 0.1798]], "relaxed_in": "r²SCAN", "before_relaxation": {"source": "a measured one from the Crystallography Open Database", "space_group": "P-1", "cell": {"a": 6.909, "b": 7.25, "c": 7.474, "alpha": 99.28, "beta": 105.59, "gamma": 112.81}, "sites": [["K", "2i", 0.2909, 0.7138, 0.8182], ["Ti", "1a", 0, 0, 0], ["Si", "2i", 0.1496, 0.8336, 0.3699], ["Si", "2i", 0.303, 0.1885, 0.7424], ["Si", "2i", 0.3144, 0.4947, 0.3123], ["O", "1h", 0.5, 0.5, 0.5], ["O", "2i", 0.1132, 0.2586, 0.6436], ["O", "2i", 0.1182, 0.2681, 0.1906], ["O", "2i", 0.1725, 0.91, 0.186], ["O", "2i", 0.2051, 0.6384, 0.3898], ["O", "2i", 0.2613, 0.1011, 0.9183], ["O", "2i", 0.3054, 0.0131, 0.578], ["O", "2i", 0.4515, 0.6069, 0.1804]]}}, "notes_on_the_results": {"notes": ["Through its 6 O, Ti shares corners with 6 Si. Through its 4 O, each Si shares corners with 1 Ti and 3 Si (Si–O–Si 128 to 180°). That count leaves out K.", "Another structure of this formula, a measured one (COD 1545624) in space group P2_1, is level with the crystal, and its volume is about 2% larger.", "The relaxed crystal is itself among the listed phases, one from the Materials Project, and the Materials Project or the COD lists a sample in its space group.", "No moments survive from a start with parallel spins.", "The band gap is indirect, from the zone-boundary point k = (−0.5, 0.5, 0.5) to the zone-boundary point k = (0, 0.5, −0.5). The least direct gap lies at a point near k = (−0.12, 0.45, 0.29). Here k is in the reciprocal axes of the conventional cell."]}, "run_times": {"relaxation_and_ground_state": ["The learned potential PET-MAD, first guess at the structure, which DFT may not use (24 atoms): 17 s on 4 vCPUs (AMD EPYC).", "r²SCAN single point, 2 runs (24 atoms): 7 s (36 k-points, spin-polarised) and 18 s (150 k-points) on 16 vCPUs (AMD EPYC).", "r²SCAN relaxation (24 atoms, 36 k-points, 5 steps): 9 s on 16 vCPUs (AMD EPYC).", "r²SCAN single point with band energies, 2 runs (24 atoms, 36 k-points): 13 s (bands at 38 k-points) and 16 s (bands at 126 k-points) on 16 vCPUs (AMD EPYC).", "Together these used 18 vCPU-minutes."]}}